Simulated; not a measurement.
{"step": "H in the O vacancy + H on a nearby anion → the vacancy + H₂, in a cell of charge +2", "site": "a vacancy of O", "place": "6.0 Å into the β-Ga₂O₃ from interface 1, β-Ga₂O₃(-201) under amorphous Al₂O₃", "stack": "amorphous Al₂O₃ on β-Ga₂O₃(-201)", "series": ["the reactions of one O vacancy (at O65, a vacancy of O) in a stack of amorphous Al₂O₃ on β-Ga₂O₃(-201), by the reagent", "the step H in the O vacancy + H on a nearby anion → the vacancy + H₂, in a cell of charge +2, at the O vacancy of β-Ga₂O₃ in a stack of amorphous Al₂O₃ on β-Ga₂O₃(-201), by its depth at interface 1, β-Ga₂O₃(-201) under amorphous Al₂O₃"], "model": "The clean cell has 270 atoms and is 10.6 × 10.6 Å in the plane. It repeats 14 Å of β-Ga₂O₃ and 11 Å of amorphous Al₂O₃, with no vacuum. The periodic stack has 14 Å of β-Ga₂O₃(-201), at its own lattice, and 11 Å of amorphous Al₂O₃, with two abrupt interfaces and no hydrogen. The glass was melted and quenched between the crystal's faces, with springs to keep the crystal whole, on the learned potential NEP89, and then annealed on the learned potential PET-MAD, while a restraint kept the layers from polarising along the normal. This one was chosen from 8 that r²SCAN relaxed, by their energies, gaps, built-in fields and odd coordinations. r²SCAN aged it by keeping whichever of 350 local disturbances lowered it, and relaxed its atoms and its period. It keeps a mean in-plane tension of 4 GPa, the interfaces' own included. It is one model of many possible local structures. The Al₂O₃ has partly ordered, following the crystal, with its O in five planes, so it is no true glass, though its band edges are taken as the glass's.", "method": "Plane-wave PAW DFT in our DFT code, with waves that fade out about a cutoff of 510 eV and end at 561, the one k-point (¼, ¼, ¼) and 0.01 eV of Gaussian smearing. A model of springs sketched routes for this step, with its possible partners and the sides from which they meet. A learned potential followed those, and proposed 4 routes. The meta-GGA r²SCAN took a single point at each one's top, and relaxed the ends of the lowest 2, with all atoms free in a fixed lattice. It ran a climbing-image nudged elastic band of five inner images on 2 of them, and the one with about the lowest top is given, with a preference for the named bonds and for low ends. The screened hybrid HSE06 then relaxed that route's ends and band again. The values in the double range-separated hybrid HISS are single points on HSE06's structures. A charge's periodic images are removed by this study's own solution of Komsa and Pasquarello's model for layered dielectrics. A band edge is the bulk's in the same functional, lined up by the potential in its layer. Every functional's start, top and end were solved with a search for lower electronic states. This is one step at one site of one model, and another mechanism can be lower. The energies have no vibrations, tunnelling or temperature.", "known_errors": "Against 10 measured activation energies of H₂'s reaction with dangling bonds and of the H's loss, with zero-point terms, HSE06 was 0.35 eV off on average (16% of their size). That missed our marks, but beat predicting no change between like cases. The others' mean misses were: HISS 0.36 eV (17%), r²SCAN 0.39 eV (18%). At the Si and Ge of a channel, its barriers counted from H₂ in the gas were on average 0.33 eV too low (21%), and its energies to free an H atom 0.48 eV too high (18%). Some of the measured barriers count from H₂ dissolved in the oxide, which could move that first error by 0.1 eV (6%) either way. Those are all in Si, SiGe, SiC or SiO₂, and no other material's, passivant's or step's energy was checked. In 162 cases drawn at random, a wider search from another seed found a top over 0.1 eV lower in r²SCAN for 11, by up to 1.05 eV (65% of its barrier). In 124 cases, VASP's r²SCAN barrier on the same structures differed by 0.01 eV on average (0.9%).", "conventions": "The reaction energy is the end's less the start's. Each is this route's own local minimum, with the reactants or the products side by side, and their lowest form can lie well under it. Atoms keep their numbers in the clean stack, but for added ones and the site's own H, which follow those, and z runs across the layers. Each near atom is given in one periodic image, so a bond may cross the cell's edge. An IAO charge is an atom's charge in our DFT code's intrinsic atomic orbitals. This thin cell's gap is wider than the bulk's, so it can hold a carrier on atoms that it would leave in a thick layer.", "bonds_in_HSE06": {"broken": ["Ga42–H271", "O79–H272"], "formed": ["Ga42–O136", "H271–H272"]}, "barrier_eV": {"HSE06": 1.16, "HISS": 1.27, "r²SCAN": 1.14}, "reverse_barrier_eV": {"HSE06": 0.56, "HISS": 0.64, "r²SCAN": 0.56}, "agreement_of_the_functionals": {"spread_of_the_barrier": "0.13 eV, or 11% of HSE06's barrier", "all_give_the_reaction_energy_one_sign": true}, "paths": {"HSE06": {"distance_along_it_angstrom": [0.0, 0.6, 1.21, 1.83, 2.48, 3.17, 3.89], "uncorrected_energy_eV": [0.0, 0.31, 0.23, 0.53, 1.21, 0.76, 0.66], "lengths_angstrom": {"Ga26–H271": [2.38, 2.3, 2.17, 2.22, 2.45, 2.51, 2.6], "Ga27–H271": [2.48, 2.35, 2.19, 2.58, 2.94, 2.77, 2.42], "Ga33–H271": [2.28, 1.97, 1.83, 1.96, 2.14, 2.37, 2.63], "Ga42–O136": [3.15, 2.62, 2.07, 2.15, 2.14, 2.05, 2.04], "Ga42–H271": [1.67, 2.22, 2.91, 2.58, 2.4, 2.43, 2.46], "O79–H272": [0.97, 0.97, 0.97, 0.97, 1.26, 1.91, 2.34], "H271–H272": [2.34, 2.38, 2.44, 1.76, 1.01, 0.76, 0.75]}}, "r²SCAN": {"distance_along_it_angstrom": [0.0, 0.47, 1.04, 1.51, 2.06, 2.58, 3.04], "uncorrected_energy_eV": [0.0, 0.12, 0.59, 1.16, 0.84, 0.67], "lengths_angstrom": {"Ga26–H271": [2.37, 2.42, 2.53, 2.58, 2.54, 2.5, 2.6], "Ga27–H271": [2.47, 2.67, 2.92, 3.04, 2.9, 2.61, 2.4], "Ga33–H271": [2.28, 2.29, 2.39, 2.36, 2.39, 2.49, 2.64], "Ga42–O136": [3.17, 3.08, 2.84, 2.6, 2.16, 2.06, 2.05], "Ga42–H271": [1.66, 1.66, 1.71, 1.93, 2.27, 2.43, 2.46], "O79–H272": [0.98, 0.97, 1.01, 1.38, 1.79, 2.09, 2.34], "H271–H272": [2.36, 1.97, 1.4, 0.92, 0.77, 0.75, 0.75]}}}, "hydrogen's_vibrations_in_r²SCAN": {"moving_atoms_with_all_others_held": ["H271", "H272"], "harmonic_modes_per_cm": {"start": [665, 757, 782, 1053, 1534, 3366], "top": ["455i", 642, 858, 1233, 1481, 2013], "end": [286, 313, 410, 640, 747, 4233]}, "zero_point_energy_to_add_eV": {"barrier": {"H": -0.12, "D": -0.085}, "reverse_barrier": {"H": -0.025, "D": -0.018}, "reaction_energy": {"H": -0.095, "D": -0.067}}}, "rates": {"about": "Estimates as (kT/h) exp(−barrier/kT), with any zero-point term above, and with no entropy or tunnelling. They are for atoms that already lie as at that end, so the supply of a reactant isn't in them. A barrier under 0.15 eV has none, nor has a path with no top between its ends, or an end that is held or that lies over a dip. The isotope ratio is from the harmonic partition functions of the modes above. An error of 0.1 eV is a factor of 18 at 125 °C, and of 6 at 400 °C.", "forward at 125 °C": {"log10_per_second": {"HSE06": -0.2, "HISS": -1.6, "r²SCAN": 0.0}, "spread_in_decades": 1.6, "rate_over_that_with_D_for_every_moving_H": 3.1}, "forward at 400 °C": {"log10_per_second": {"HSE06": 5.4, "HISS": 4.5, "r²SCAN": 5.5}, "spread_in_decades": 1.0, "rate_over_that_with_D_for_every_moving_H": 2.1}, "reverse at 125 °C": {"log10_per_second": {"HSE06": 6.1, "HISS": 5.1, "r²SCAN": 6.1}, "spread_in_decades": 1.0, "rate_over_that_with_D_for_every_moving_H": 2.2}, "reverse at 400 °C": {"log10_per_second": {"HSE06": 9.1, "HISS": 8.5, "r²SCAN": 9.1}, "spread_in_decades": 0.6, "rate_over_that_with_D_for_every_moving_H": 2.0}}, "electrons_in_HSE06": {"gap of β-Ga₂O₃, eV": 4.19, "start": {"iao_charges": {"H271": -0.21, "H272": 0.38, "Ga42": 0.98, "Ga33": 1.11, "Ga27": 1.12, "Ga26": 1.11, "O79": -0.66}}, "top": {"iao_charges": {"H271": -0.21, "H272": 0.26, "Ga42": 1.12, "Ga33": 1.1, "Ga27": 1.13, "Ga26": 1.11, "O79": -0.71}, "localised orbitals over the valence edge of β-Ga₂O₃": [{"eV": 5.5, "spin": "both", "filling": 0.0, "largest_shares": {"Ga27": 0.06, "Ga26": 0.05, "H271": 0.05, "O75": 0.04}}]}, "end": {"iao_charges": {"H271": 0.04, "H272": 0.07, "Ga42": 1.12, "Ga33": 1.12, "Ga27": 1.11, "Ga26": 1.12, "O79": -0.76}, "localised orbitals over the valence edge of β-Ga₂O₃": [{"eV": 5.61, "spin": "both", "filling": 0.0, "largest_shares": {"Ga27": 0.05, "H271": 0.05, "H272": 0.04, "O75": 0.03}}]}}, "ends_in_HSE06": {"start": [{"atom": "H271", "bonds_angstrom": {"Ga42": 1.67}}, {"atom": "H272", "bonds_angstrom": {"O79": 0.975}}, {"atom": "Ga42", "bonds_angstrom": {"H271": 1.67, "O92": 1.809, "O99": 1.82, "O105": 1.841}, "bond_angles_degrees": [104.5, 105.9, 108.3, 109.5, 112.8, 115.4]}, {"atom": "Ga33", "bonds_angstrom": {"O86": 1.844, "O76": 1.889, "O70": 1.959, "O62": 1.97, "O79": 2.171}}, {"atom": "Ga27", "bonds_angstrom": {"O74": 1.861, "O75": 1.916, "O83": 1.917, "O62": 1.995, "O66": 2.038}}, {"atom": "Ga26", "bonds_angstrom": {"O71": 1.865, "O84": 1.897, "O75": 1.927, "O70": 2.027, "O63": 2.055}}, {"atom": "O79", "bonds_angstrom": {"H272": 0.975, "Ga38": 1.952, "Ga32": 2.144, "Ga33": 2.171}, "bond_angles_degrees": [96.4, 97.6, 101.7, 117.6, 119.9, 123.8]}], "end": [{"atom": "H271", "bonds_angstrom": {"H272": 0.751}}, {"atom": "H272", "bonds_angstrom": {"H271": 0.751}}, {"atom": "Ga42", "bonds_angstrom": {"O105": 1.803, "O99": 1.813, "O92": 1.815, "O136": 2.037}, "bond_angles_degrees": [85.7, 85.8, 114.8, 114.9, 115.9, 135.7]}, {"atom": "Ga33", "bonds_angstrom": {"O86": 1.838, "O76": 1.902, "O79": 1.945, "O70": 2.007, "O62": 2.078}}, {"atom": "Ga27", "bonds_angstrom": {"O74": 1.841, "O75": 1.911, "O83": 1.929, "O62": 1.973, "O66": 2.055}}, {"atom": "Ga26", "bonds_angstrom": {"O71": 1.844, "O84": 1.908, "O75": 1.926, "O70": 1.981, "O63": 2.067}}, {"atom": "O79", "bonds_angstrom": {"Ga38": 1.856, "Ga33": 1.945, "Ga32": 1.948}, "bond_angles_degrees": [103.9, 119.2, 121.0]}]}, "near_atoms_in_HSE06_angstrom": {"start": {"H272": [-0.3, 0.75, 0.5], "H271": [0.21, -1.44, -0.16], "O79": [-0.44, 1.25, -0.32], "Ga33": [-1.08, -0.32, -1.68], "O105": [-0.96, -0.16, 2.12], "O70": [0.73, -0.01, -2.34], "O63": [2.38, 0.56, -0.42], "Ga32": [1.29, 1.84, -1.44], "O76": [-2.45, -0.88, -0.5], "Ga42": [0.19, -1.46, 1.51], "Ga41": [2.36, 0.7, 1.48], "Ga38": [-1.64, 2.61, 0.41], "Ga26": [2.16, -1.18, -1.5], "O99": [1.88, -0.99, 1.99], "O103": [1.16, 1.9, 2.17], "O62": [-1.28, -2.09, -2.52], "O86": [-2.06, 0.82, -2.75], "Ga47": [-0.38, 1.36, 3.27], "O89": [-3.19, 1.99, -0.27], "O92": [-0.32, -3.13, 1.98], "O112": [-1.59, 2.59, 2.24], "O84": [3.05, -2.23, -0.2], "Ga27": [-0.18, -3.45, -1.56], "O75": [1.39, -2.71, -2.37], "O82": [0.14, 2.83, -2.61], "O66": [-1.9, -3.64, -0.48], "O87": [-0.99, 4.15, -0.26], "O145": [0.67, 0.24, 4.39], "O83": [0.85, -4.34, -0.22], "O71": [3.63, -0.59, -2.47], "O136": [1.32, -2.59, 4.22], "Ga51": [2.91, -2.05, 3.27], "O150": [-1.49, -1.86, 4.35], "Ga57": [0.18, -1.42, 5.01], "Ga52": [0.7, -4.16, 3.31], "O74": [-0.83, -4.89, -2.54], "Ga28": [-2.08, 5.19, -1.51]}, "top, those over 0.1 Å from the start": {"H272": [0.0, 0.0, 0.0], "H271": [0.19, -0.99, -0.08], "O79": [-0.33, 1.15, -0.4], "O105": [-0.99, -0.2, 2.29], "Ga42": [0.26, -1.49, 2.26], "Ga38": [-1.49, 2.43, 0.38], "O136": [1.16, -2.43, 3.96], "Ga57": [0.13, -1.39, 5.1]}, "end, those over 0.1 Å from the start": {"H272": [0.26, -1.01, 0.02], "H271": [0.24, -1.76, 0.01], "O79": [-0.36, 1.19, -0.48], "Ga33": [-1.08, -0.19, -1.64], "O105": [-1.0, -0.21, 2.28], "Ga42": [0.25, -1.5, 2.45], "Ga38": [-1.47, 2.42, 0.34], "Ga26": [2.21, -1.18, -1.59], "O136": [1.16, -2.45, 4.0], "Ga51": [2.99, -2.05, 3.21], "Ga57": [0.14, -1.4, 5.16], "Ga52": [0.69, -4.24, 3.25]}}, "other_routes_in_r²SCAN": ["Its top lies 0.01 eV over the given one's."], "run_times": ["r²SCAN relaxation in our DFT code (270 atoms): 60 s on 16 vCPUs (AMD EPYC).", "r²SCAN single point with a search for lower states in our DFT code, 4 runs (270 to 271 atoms): 108 to 540 s each on 16 vCPUs (AMD EPYC, Intel Xeon).", "sketches of the reaction's routes from a model of springs: 5 s on 2 vCPUs (AMD EPYC).", "searches for saddles and their ends with a learned potential, and not DFT (271 atoms): 48 s on one shared H100.", "r²SCAN single point in our DFT code, 4 runs (271 atoms): 47 to 129 s each on 16 vCPUs (AMD EPYC, Intel Xeon).", "r²SCAN relaxation of a reaction's end in our DFT code, 4 runs (271 atoms): 99 to 388 s each on 16 vCPUs (AMD EPYC, AMD EPYC 9755, Intel Xeon).", "r²SCAN elastic band in our DFT code, 2 runs (271 atoms): 494 to 1,040 s each on 16 vCPUs (AMD EPYC, Intel Xeon).", "HSE06 relaxation in our DFT code (270 atoms): 278 s on 16 vCPUs (AMD EPYC).", "HSE06 single point with a search for lower states in our DFT code, 4 runs (270 to 271 atoms): 558 to 689 s each on 32 vCPUs (AMD EPYC, Intel Xeon).", "HSE06 relaxation of a reaction's end in our DFT code, 2 runs (271 atoms): 356 to 388 s each on 16 vCPUs (Intel Xeon 6975P-C).", "HSE06 elastic band in our DFT code (271 atoms): 2,302 s on 32 vCPUs (AMD EPYC).", "HISS single point with a search for lower states in our DFT code, 4 runs (270 to 271 atoms): 734 to 988 s each on 32 vCPUs (AMD EPYC).", "r²SCAN displacements of hydrogen in our DFT code, 3 runs (271 atoms): 406 to 651 s each on 16 vCPUs (AMD EPYC, AMD EPYC 9755, Intel Xeon)."]}